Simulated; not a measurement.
{"formula": "Ba2FeRuO6", "space_group": "Fm-3m", "property": "lattice thermal conductivity", "of": {"temperature_K": 600}, "method": {"name": "the phonons' Boltzmann equation with three-phonon, four-phonon and isotope scattering but none by spins, and wave-like tunnelling between branches, on forces from r²SCAN+U", "program": "The DFT code, phono3py 4.13 and FourPhonon 1.3, with our own scripts for the force constants", "known_error": "In our test of r²SCAN near 300 K on 7 crystals with such strongly damped phonons, it was typically a factor of 1.4 from the measured value, and mostly too low. None of those was a metal or a magnet, or held hydrogen."}, "notes": ["Fe and Ru are ordered here on sites with like surroundings, over which a real sample may mix them at random. The conductivity is the ordered model's. Scattering by disorder is left out, so the disordered alloy's may be several times lower, above all where it mixes unlike masses.", "The conductivity is a mean over directions, for the perfect lattice as it is at 0 K, whether or not that survives to this temperature.", "The force constants were fitted to the forces in 26 randomly displaced supercells, with Born charges found by perturbation theory with PBEsol+U, on the crystal as relaxed in that, with a U of 3.5 eV on Fe and 3.5 eV on Ru.", "The strongest bonds set the cubic forces' share, which says little of a loosely held atom.", "The carriers' medians are weighted by the heat that each mode carries, and that of the free path needn't be the product of the other two. These medians follow whichever modes still carry the heat, so more scattering can raise them.", "Branches are counted from the lowest at each wavevector.", "The phonons' mesh has 729 wavevectors, and a listed mode's share of the heat is that of all its equivalent wavevectors together. The modes nearest Γ also stand for the longer waves that the mesh misses, so their shares, and those of the lowest frequencies, depend on the mesh.", "Tunnelling between branches is in the conductivity, and is left out of the shares of the heat and of the medians.", "The heat capacity and the diffusivity too are the vibrations' alone.", "Wavevectors q are in the reciprocal axes of the conventional cell.", "The remaining notes are on the crystal's structure and ground state.", "r²SCAN+U can choose the wrong magnetic order, or give one to a crystal that really has none."], "caution": "Some of these results are doubtful; see the notes after them.", "structure": {"cell": {"a": 8.026}, "sites": [["Ba", "8c", 0.25, 0.25, 0.25], ["Fe", "4a", 0, 0, 0], ["Ru", "4b", 0.5, 0.5, 0.5], ["O", "24e", 0.2544, 0, 0]], "relaxed_in": "r²SCAN+U (U = 2.5 eV on Fe)", "starting_structure": "a calculated one from the Alexandria database"}, "values": {"conductivity_W_per_m_K": 3.0, "isotopically_pure_conductivity_W_per_m_K": 3.0, "conductivity_in_100_nm_grains_W_per_m_K": 2.6, "frequency_below_which_heat_is_carried_in_100_nm_grains_cm-1": {"50%": 95, "90%": 283}, "percent_of_heat_by_the_lowest_three_branches_in_100_nm_grains": 57, "lattice_thermal_diffusivity_mm2_per_s": 1.0, "isochoric_heat_capacity_MJ_per_m3_K": 3.04, "heat_carriers": {"median_free_path_nm": 6.3, "median_speed_km_per_s": 3.1, "median_lifetime_ps": 2.5, "percent_of_heat_capacity_that_carries_half_the_heat": 1.3}, "frequency_below_which_heat_is_carried_cm-1": {"50%": 81, "90%": 266}, "percent_of_heat_by_frequency_cm-1": {"0 to 50": 16, "50 to 100": 44, "100 to 150": 8, "150 to 200": 14, "200 to 250": 5, "250 to 300": 5, "300 to 350": 2, "350 to 400": 2, "over 400": 3}, "percent_of_heat_by_branch": {"1": 17, "2": 25, "3": 22, "4": 1, "5": 1, "6": 2, "7 to 30": 32}, "modes_that_carry_the_most_heat": [{"branch": 3, "at": "q = (1/9, 1/9, 1/9)", "equivalent_wavevectors": 8, "frequency_cm-1": 53, "speed_km_per_s": 6.3, "lifetime_ps": 9.2, "percent_of_heat": 9.4}, {"branch": 2, "at": "q = (2/9, 0, 0)", "equivalent_wavevectors": 6, "frequency_cm-1": 36, "speed_km_per_s": 3.7, "lifetime_ps": 23, "percent_of_heat": 5.8}, {"branch": 1, "at": "q = (2/9, 0, 0)", "equivalent_wavevectors": 6, "frequency_cm-1": 36, "speed_km_per_s": 3.7, "lifetime_ps": 23, "percent_of_heat": 5.8}, {"branch": 2, "at": "q = (2/9, 2/9, 0)", "equivalent_wavevectors": 12, "frequency_cm-1": 50, "speed_km_per_s": 3.5, "lifetime_ps": 11, "percent_of_heat": 4.0}, {"branch": 3, "at": "q = (2/9, 2/9, 0)", "equivalent_wavevectors": 12, "frequency_cm-1": 81, "speed_km_per_s": 5.3, "lifetime_ps": 4.4, "percent_of_heat": 3.7}, {"branch": 3, "at": "q = (1/3, 1/9, 1/9)", "equivalent_wavevectors": 24, "frequency_cm-1": 91, "speed_km_per_s": 4.8, "lifetime_ps": 2.6, "percent_of_heat": 3.2}, {"branch": 2, "at": "q = (1/3, 1/9, 1/9)", "equivalent_wavevectors": 24, "frequency_cm-1": 56, "speed_km_per_s": 3.2, "lifetime_ps": 4.9, "percent_of_heat": 2.8}, {"branch": 2, "at": "q = (1/9, 1/9, 1/9)", "equivalent_wavevectors": 8, "frequency_cm-1": 28, "speed_km_per_s": 3.4, "lifetime_ps": 7.5, "percent_of_heat": 2.2}], "heat_capacity_weighted_anharmonic_linewidth_percent_of_frequency": 6.2, "cubic_forces_at_classical_thermal_displacements_percent_of_harmonic": 23, "four_phonon_percent_of_heat_carrying_phonons_scattering": 12, "tunnelling_percent_of_conductivity": 18}, "ground_state": {"method": "r²SCAN+U", "program": "dft", "energy_above_hull_meV_per_atom": 0, "magnetic_order": "antiferromagnetic"}, "notes_on_the_results": {"notes": ["The forces are those of the antiferromagnetic state that was calculated, at 0 K. Its spins then have less symmetry than the crystal, so the fit averages the force constants over their domains, and misses the harmonic forces by 3.9%. Heat that the spins carry is left out, and so is their scattering of phonons. That scattering would lower the lattice's part, above all where the spins are disordered. In our test at 300 K, MnF₂, MnO and MnTe, and NiO and Fe₂O₃ with a U, came out at 0.7 to 1.4 times their measured conductivities, but Cr₂O₃ at 3.4 times.", "The conductivity would be 12% higher without four-phonon scattering, and 1% higher in the relaxation-time approximation.", "Our own correction for the longest sound waves, which phono3py's mesh samples poorly, gives 11% of the conductivity.", "The grains' walls are taken to scatter every phonon. The conductivity in grains includes 0.56 W/(m K) of tunnelling, which was calculated again with the walls' scattering added to the modes' widths.", "Tunnelling isn't calculated again for the mean values without four-phonon scattering and with one isotope of each element, but is held at 0.55 W/(m K).", "By the fitted force constants, the lowest optical mode at Γ is 130 cm⁻¹, with 100% of its kinetic energy on Ba; and the lowest mode of the waves that double the cell, at L, is 97 cm⁻¹, moving the atoms mostly across the wavevector, with 77% of its kinetic energy on Ba and 14% on Ru. A mode can be low because its atoms are heavy, so these shares needn't show which atom is held most loosely.", "At 600 K its phonons are strongly damped. Heat then also shifts their frequencies, which is left out, and can change the value by a third or more.", "A separate calculation of its harmonic spectrum, by frozen waves, found no imaginary mode at its own wavevectors.", "The remaining notes are on the crystal's structure and ground state.", "In its magnetic order, a distortion shifts atoms by up to 0.05 Å, which is averaged out in the structure that is given.", "The crystal has moments on Ru, which has no U, and in our tests on such compounds the gap in r²SCAN+U was typically a third of HSE06's.", "The ground state leaves out spin–orbit coupling, which is strong on Ru, and can change or remove the moments, and with them the order and any gap."]}, "run_times": {"this_property": ["Drawing of randomly displaced supercells: 2 s on 4 vCPUs (AMD EPYC).", "r²SCAN+U single point, 30 runs (spin-polarised): from 16 s (60 atoms, 2×2×2 k-mesh) to 88 s (100 atoms, 12 k-points) on 16 vCPUs (AMD EPYC), summing to 19 min.", "PBEsol+U single point, 2 runs (20 atoms, spin-polarised): 13 s (32 k-points) and 37 s (196 k-points) on 4 vCPUs (AMD EPYC).", "PBEsol+U relaxation (20 atoms, 32 k-points, spin-polarised, 6 steps): 22 s on 4 vCPUs (AMD EPYC).", "PBEsol+U single point with band energies, 2 runs (20 atoms, 196 k-points, spin-polarised): 22 s (bands at 47 k-points) and 25 s (bands at 39 k-points) on 16 vCPUs (AMD EPYC).", "PBEsol+U DFPT permittivity and Born charges with their ground state (20 atoms, 108 k-points, further k-points of its own for the field's response, spin-polarised): 62 s on 16 vCPUs (AMD EPYC).", "phono3py and FourPhonon, phonon Boltzmann transport with three-phonon scattering and randomly sampled four-phonon processes, after a fit of force constants to given forces (10 atoms, 729 three-phonon q-points): 43 s on 16 vCPUs (Intel Xeon).", "Together these used 5.9 vCPU-hours."]}}